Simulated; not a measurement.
{"formula": "RbC3O3", "space_group": "C2/m", "property": "electronic permittivity and Born charges", "method": {"name": "HSE06 perturbation theory, with the ions held, on the structure from r²SCAN", "program": "dft", "known_error": "In our tests of HSE06 on 19 crystals without moments, the electronic permittivity was typically 2% from the measured one, and at worst 35% too low."}, "notes": ["The indices and the reflectance, at normal incidence, hold well below the gap and above the vibrations, and the polarisability is by Clausius and Mossotti's relation. A single permittivity is a mean over directions, and the single index and the reflectance follow from the mean electronic permittivity. The principal indices are listed lowest first, and the birefringence is their spread.", "Tensors have x along a and y in the plane of a and b, and a Born tensor is that of the atom at its site's listed position, with a row for each direction of the field. An element's sites are numbered in the structure's order.", "The structure's stability wasn't tested in HSE06.", "The remaining notes are on the crystal's structure and ground state.", "The gap in r²SCAN is typically 20 to 30% too narrow, by our tests."], "caution": "Some of these results are doubtful; see the notes after them.", "values": {"electronic_permittivity": 3.46, "refractive_index": 1.86, "principal_refractive_indices": [1.517, 1.958, 2.06], "birefringence": 0.543, "reflectance_below_the_gap": 0.09, "electronic_polarisability_Å3_per_formula_unit": 10.5, "electronic_permittivity_tensor": [[3.76, 0, -0.84], [0, 3.84, 0], [-0.84, 0, 2.78]], "born_charges_e": [{"site": "Rb", "mean": 1.5, "tensor": [[1.63, 0, -0.04], [0, 1.75, 0], [-0.23, 0, 1.13]]}, {"site": "C1", "mean": 0.92, "tensor": [[-0.89, 0, 0.39], [0, 3.59, 0], [0.64, 0, 0.05]]}, {"site": "C2", "mean": 1.03, "tensor": [[2.21, -1.9, -0.88], [-1.74, 0.05, 0.69], [-0.96, 0.93, 0.82]]}, {"site": "O1", "mean": -1.47, "tensor": [[-0.43, 0, -0.02], [0, -3.34, 0], [-0.13, 0, -0.65]]}, {"site": "O2", "mean": -1.5, "tensor": [[-2.37, 1.18, 0.72], [1.15, -1.04, -0.35], [0.83, -0.55, -1.09]]}]}, "structure": {"cell": {"a": 12.476, "b": 8.4, "c": 3.765, "beta": 97.91}, "sites": [["Rb", "4i", 0.1621, 0, 0.5859], ["C", "4g", 0, 0.3232, 0], ["C", "8j", 0.0891, 0.4119, 0.8689], ["O", "4g", 0, 0.1754, 0], ["O", "8j", 0.1643, 0.3395, 0.7573]], "relaxed_in": "r²SCAN", "starting_structure": "a measured one from the Crystallography Open Database"}, "ground_state": {"method": "r²SCAN", "program": "dft", "energy_above_hull_meV_per_atom": 264, "magnetic_order": "none"}, "notes_on_the_results": {"notes": ["Where the gap without exact exchange is narrow or closed, as it is here, HSE06's electronic permittivity can be far off."]}, "run_times": {"this_property": ["HSE06 single point (14 atoms, 45 k-points): 10 s on 16 vCPUs (AMD EPYC).", "HSE06 DFPT permittivity and Born charges with their ground state (14 atoms, 45 k-points, further k-points of its own for the field's response): 82 s on 16 vCPUs (AMD EPYC).", "Together these used 25 vCPU-minutes."]}}